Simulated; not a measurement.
{"material": "Re(0001) on In₂O₃(110) (bixbyite structure)", "family": "metal films on oxides and halides", "design": {"metal": "Re(0001)", "substrate": "In2O3(110)"}, "interface": "Re(0001) on In₂O₃(110) (bixbyite structure)", "metal_structure": "hcp", "model": "A clean film on a clean face, at 0 K. It is strained to a common cell with at least six of its atoms to a layer, and never to a smaller one or a multiple of that, even where the two lattices match, so it usually meets the face at many different sites. The work of adhesion is the work to part them, or twice the metal's surface energy if that is less. The contact angle follows from it by the Young–Dupré equation.", "method": "r²SCAN+rVV10 with PAW at 450 eV, in the DFT code. The learned potential PET-MAD searched for the face's reconstruction and the film's placing, and DFT relaxed the lowest that it found, with the ceramic's lower half held and the film's outer layers rigid. There is no dipole correction. Each material's crystal and surface energy, and an insulator's band edges, were calculated once beforehand, and aren't among this design's timed runs.", "check_against_measurements": {"summary": "The work of adhesion was compared with published wetting, mostly read at second hand (Harding 1970, Ogino 1973, Li 1992, Gladkikh 2015, and others). Nearly all is of liquid drops, whose works were divided by 0.78, the median ratio of the liquids' measured tensions to the calculated surface energies. On 46 pairs, changes were 0.73 J/m² off, against 0.84 for predicting none, but changes of substrate alone were no better than predicting none, and Fe, Co and Ni on silica came out about 1 J/m² too low. So the least change is supported only for a change of metal. A single contact angle, fitted to all pairs, does better, at 0.60. Pairs that reacted in the laboratory were left out, though some are allowed here, such as Ti on MgO. The angle was not scored, and the height and the barrier are unchecked. Three pairs that were found later, on Y₂O₃ and BaTiO₃, were missed by 0.4 to 0.6 J/m², and leave those figures nearly as they are. Only 16 of the listed crystals were compared, so the rest are unchecked, as are films of Sb, Bi and compounds.", "properties": {"work of adhesion": {"bar": "missed, with an error in a change of 0.73 J/m² where at most 0.45 was allowed, and 73% of signs right where 80% were needed", "least_change_taken_as_resolved": "0.8 J/m²"}}, "failed": {"a work of adhesion's change between two substrates": "an error in a change of 0.68 J/m², against a bar of 0.45 and 0.60 for predicting no change"}}, "warnings": ["A barrier below about 1 eV may be no barrier at all, since r²SCAN's Fermi level stops near its own conduction edge, which lies up to 0.8 eV below HSE06's."], "caution": "Some of these results are doubtful; see the notes after them.", "work_of_adhesion_J_per_m2": 2.25, "work_to_part_J_per_m2": 2.25, "work_to_part_before_sides_relax_J_per_m2": 3.31, "work_to_part_by_PET_MAD_J_per_m2": 2.12, "given_back_as_sides_relax_J_per_m2": {"film": 0.26, "ceramic": 0.79}, "contact_angle_degrees": 107, "metal_surface_energy_J_per_m2": 3.21, "ceramic_surface_energy_mean_of_both_faces_J_per_m2": 1.53, "first_layer_above_highest_ceramic_atom_angstrom": 1.58, "first_layer_to_nearest_ceramic_atom": {"Re–O": {"least_angstrom": 2.09, "mean_angstrom": 2.54, "film_atoms": 20, "film_atoms_near_the_least": 12, "near_means_within_angstrom": 0.35}, "Re–In": {"least_angstrom": 2.72, "mean_angstrom": 2.9, "film_atoms": 20, "film_atoms_near_the_least": 17, "near_means_within_angstrom": 0.35}}, "in_the_top_angstrom_of_a_cell_of_the_bare_face": "6 O and 4 In", "area_angstrom2": 145.1, "film_principal_strains": [0.0623, 0.0408], "angle_as_laid_between_film_shortest_in_plane_bond_and_face_shortest_repeat_degrees": 25.2, "k_mesh": [3, 2, 1], "electron_barrier_with_HSE06_edges_eV": -0.21, "ceramic_HSE06_gap_on_its_mesh_eV": 2.65, "barrier_range_over_the_middle_atoms_eV": 0.51, "barrier_definition": "The bulk's HSE06 conduction edge, lined up on the electrostatic potential at the slab's middle atoms, less the slab's r²SCAN+rVV10 Fermi level. The range is the span of those atoms' line-ups. That span is between single sites of a thin, relaxed slab, and isn't the mean's error. In 173 test designs the innermost atoms alone moved the mean by at most about 0.25 eV.", "bulk_HSE06_and_r2SCAN_edges_seconds_on_16_CPUs": 905, "structure_relaxed_by_PET_MAD": {"cell_angstrom": [[5.848, 8.27, 0.0], [-11.695, 8.27, 0.0], [0.0, 0.0, 32.547]], "elements": ["O", "O", "O", "O", "In", "In", "O", "O", "In", "In", "In", "In", "O", "O", "In", "In", "O", "O", "O", "O", "In", "In", "O", "O", "O", "O", "O", "O", "In", "In", "In", "In", "O", "O", "O", "O", "O", "O", "In", "In", "O", "O", "O", "O", "In", "In", "O", "O", "In", "In", "In", "In", "O", "O", "In", "In", "O", "O", "O", "O", "In", "In", "O", "O", "O", "O", "O", "O", "In", "In", "In", "In", "O", "O", "O", "O", "O", "O", "In", "In", "O", "O", "O", "O", "In", "In", "O", "O", "In", "In", "In", "In", "O", "O", "In", "In", "O", "O", "O", "O", "In", "In", "O", "O", "O", "O", "O", "O", "In", "In", "In", "In", "O", "O", "O", "O", "O", "O", "In", "In", "O", "O", "O", "O", "In", "In", "O", "O", "In", "In", "In", "In", "O", "O", "In", "In", "O", "O", "O", "O", "In", "In", "O", "O", "O", "O", "O", "O", "In", "In", "In", "In", "O", "O", "O", "O", "O", "O", "In", "In", "Re", "Re", "Re", "Re", "Re", "Re", "Re", "Re", "Re", "Re", "Re", "Re", "Re", "Re", "Re", "Re", "Re", "Re", "Re", "Re", "Re", "Re", "Re", "Re", "Re", "Re", "Re", "Re", "Re", "Re", "Re", "Re", "Re", "Re", "Re", "Re", "Re", "Re", "Re", "Re", "Re", "Re", "Re", "Re", "Re", "Re", "Re", "Re", "Re", "Re", "Re", "Re", "Re", "Re", "Re", "Re", "Re", "Re", "Re", "Re", "Re", "Re", "Re", "Re", "Re", "Re", "Re", "Re", "Re", "Re", "Re", "Re", "Re", "Re", "Re", "Re", "Re", "Re", "Re", "Re"], "positions_angstrom": [[-5.221, 8.37, 5.5], [3.55, 8.37, 5.5], [-7.953, 10.324, 5.558], [0.818, 10.324, 5.558], [-10.026, 10.097, 5.794], [-1.255, 10.097, 5.794], [-5.594, 14.026, 5.714], [-2.67, 5.756, 5.714], [-7.319, 8.248, 5.914], [1.453, 8.248, 5.914], [-1.456, 4.133, 5.922], [-4.379, 12.403, 5.922], [-0.337, 2.392, 5.707], [-3.261, 10.662, 5.707], [4.131, 6.4, 6.093], [-4.64, 6.4, 6.093], [2.006, 6.178, 6.046], [-6.766, 6.178, 6.046], [-0.716, 8.102, 6.023], [-9.488, 8.102, 6.023], [-4.563, 9.436, 7.237], [-1.639, 1.166, 7.237], [-0.419, 5.175, 7.426], [-3.342, 13.445, 7.426], [1.941, 2.932, 7.524], [-0.983, 11.202, 7.524], [-5.404, 11.446, 7.482], [-2.48, 3.176, 7.482], [-7.52, 11.087, 7.577], [1.252, 11.087, 7.577], [-1.666, 6.943, 7.495], [-4.59, 15.213, 7.495], [-7.813, 13.185, 7.729], [-4.889, 4.915, 7.729], [-6.687, 9.05, 7.808], [2.084, 9.05, 7.808], [5.048, 7.526, 7.733], [-3.724, 7.526, 7.733], [1.675, 5.075, 7.827], [-7.096, 5.075, 7.827], [-9.633, 8.266, 9.02], [-0.861, 8.266, 9.02], [-3.616, 10.112, 9.082], [-0.692, 1.842, 9.082], [-1.258, 3.982, 9.168], [-4.182, 12.252, 9.168], [2.256, 6.555, 9.336], [-6.516, 6.555, 9.336], [1.457, 2.078, 9.428], [-1.467, 10.348, 9.428], [-7.294, 14.472, 9.388], [-4.37, 6.202, 9.388], [-5.154, 14.119, 9.417], [-2.23, 5.849, 9.417], [-7.517, 8.417, 9.639], [1.255, 8.417, 9.639], [-8.092, 10.565, 9.661], [0.68, 10.565, 9.661], [0.834, 4.162, 9.713], [-2.09, 12.432, 9.713], [-1.653, 7.364, 10.9], [-4.577, 15.634, 10.9], [-7.909, 13.163, 11.02], [-4.986, 4.893, 11.02], [-4.985, 11.644, 11.035], [-2.061, 3.374, 11.035], [4.91, 7.481, 11.066], [-3.862, 7.481, 11.066], [-4.188, 9.584, 11.177], [-1.264, 1.314, 11.177], [1.66, 5.449, 11.177], [-7.112, 5.449, 11.177], [-6.275, 9.175, 11.279], [2.497, 9.175, 11.279], [-10.742, 9.514, 11.336], [-1.97, 9.514, 11.336], [0.427, 7.261, 11.34], [-8.344, 7.261, 11.34], [-7.112, 11.231, 11.419], [-4.188, 2.961, 11.419], [0.686, 4.236, 12.67], [-2.207, 12.504, 12.686], [-1.965, 6.226, 12.708], [-4.868, 14.495, 12.706], [-7.105, 14.327, 12.691], [-4.19, 6.067, 12.704], [-8.35, 10.172, 12.951], [0.439, 10.193, 12.963], [-1.468, 4.127, 12.978], [-4.374, 12.395, 12.965], [-7.296, 8.268, 12.961], [1.474, 8.272, 12.951], [2.502, 6.356, 13.047], [-6.274, 6.36, 13.062], [1.261, 2.189, 13.224], [-1.651, 10.461, 13.227], [-3.868, 10.294, 13.253], [-0.942, 2.031, 13.26], [-6.531, 12.289, 13.314], [-3.611, 4.035, 13.368], [1.246, 5.292, 14.484], [-1.642, 13.576, 14.525], [-6.282, 9.28, 14.654], [2.515, 9.287, 14.632], [4.923, 7.023, 14.574], [-3.886, 7.004, 14.619], [0.44, 7.348, 14.657], [-8.315, 7.357, 14.716], [-1.649, 6.98, 14.698], [-4.556, 15.233, 14.706], [-7.527, 11.092, 14.759], [1.268, 11.101, 14.804], [-10.752, 9.076, 14.964], [-1.968, 9.085, 14.94], [-0.878, 4.87, 14.975], [-3.757, 13.135, 14.942], [2.038, 3.374, 14.99], [-0.841, 11.673, 15.016], [-4.184, 9.142, 14.992], [-1.251, 0.887, 15.001], [-6.702, 12.355, 16.265], [-3.805, 4.058, 16.506], [2.278, 5.968, 16.236], [-6.47, 5.988, 16.358], [1.708, 8.086, 16.274], [-7.13, 8.163, 16.35], [-0.792, 2.387, 16.647], [-3.637, 10.612, 16.557], [4.429, 6.139, 16.466], [-4.344, 6.172, 16.57], [-10.28, 10.396, 16.644], [-1.474, 10.427, 16.65], [-8.14, 10.013, 16.66], [0.632, 9.875, 16.562], [-4.565, 12.516, 16.802], [-1.652, 4.319, 16.882], [-2.24, 6.511, 16.754], [-5.126, 14.667, 16.762], [3.832, 8.174, 16.859], [-5.017, 8.209, 16.908], [-7.551, 11.454, 18.133], [-4.468, 2.718, 18.2], [-10.743, 9.119, 18.308], [-1.964, 9.296, 18.432], [1.034, 7.587, 18.302], [-7.96, 7.583, 18.268], [1.846, 3.436, 18.355], [-0.644, 11.702, 18.308], [1.702, 5.52, 18.221], [-7.087, 5.499, 18.302], [-4.274, 9.524, 18.32], [-1.223, 1.128, 18.34], [-0.452, 5.225, 18.41], [-3.232, 13.154, 18.407], [3.952, 5.361, 18.459], [-4.229, 5.936, 19.014], [-5.435, 11.478, 18.498], [-2.431, 3.556, 18.857], [-1.205, 7.259, 18.372], [-10.016, 7.116, 18.423], [5.135, 16.95, 20.653], [2.398, 12.812, 20.404], [-0.468, 11.404, 20.495], [2.974, 18.397, 20.595], [2.485, 15.428, 20.563], [0.162, 14.314, 20.572], [-2.941, 12.971, 20.528], [0.443, 20.012, 20.548], [0.209, 17.129, 20.675], [-2.241, 15.975, 20.5], [-5.253, 14.559, 20.737], [-1.832, 21.877, 20.495], [-2.188, 18.625, 20.66], [-4.782, 17.503, 20.522], [-7.47, 16.317, 20.691], [-4.236, 23.603, 20.565], [-4.456, 20.242, 20.5], [-7.229, 19.364, 20.556], [1.947, 9.697, 20.652], [5.039, 13.759, 20.574], [0.311, 9.906, 22.662], [3.261, 13.98, 22.608], [0.612, 12.722, 22.567], [-2.037, 11.535, 22.601], [3.521, 16.905, 22.666], [0.906, 15.631, 22.694], [-1.755, 14.382, 22.556], [-4.374, 13.102, 22.668], [1.184, 18.561, 22.62], [-1.467, 17.254, 22.719], [-4.06, 16.054, 22.574], [-6.787, 14.788, 22.751], [-1.189, 20.201, 22.568], [-3.847, 18.928, 22.628], [-6.408, 17.712, 22.612], [-9.092, 16.447, 22.724], [-3.532, 21.832, 22.526], [-6.124, 20.57, 22.632], [2.941, 11.112, 22.643], [5.847, 15.234, 22.607], [5.169, 16.739, 24.822], [2.245, 12.604, 24.822], [-0.386, 11.364, 24.822], [2.83, 18.393, 24.822], [2.538, 15.499, 24.822], [-0.094, 14.258, 24.822], [-2.725, 13.018, 24.822], [0.491, 20.047, 24.822], [0.199, 17.153, 24.822], [-2.433, 15.912, 24.822], [-5.064, 14.672, 24.822], [-1.848, 21.701, 24.822], [-2.14, 18.807, 24.822], [-4.772, 17.566, 24.822], [-7.404, 16.326, 24.822], [-4.187, 23.355, 24.822], [-4.48, 20.461, 24.822], [-7.111, 19.22, 24.822], [1.953, 9.71, 24.822], [4.877, 13.845, 24.822], [0.296, 9.848, 27.048], [3.22, 13.983, 27.048], [0.588, 12.742, 27.048], [-2.043, 11.502, 27.048], [3.512, 16.877, 27.048], [0.881, 15.636, 27.048], [-1.751, 14.396, 27.048], [-4.382, 13.156, 27.048], [1.173, 18.531, 27.048], [-1.458, 17.29, 27.048], [-4.09, 16.05, 27.048], [-6.721, 14.81, 27.048], [-1.166, 20.185, 27.048], [-3.798, 18.944, 27.048], [-6.429, 17.704, 27.048], [-9.06, 16.464, 27.048], [-3.505, 21.839, 27.048], [-6.137, 20.598, 27.048], [2.927, 11.088, 27.048], [5.851, 15.223, 27.048]]}, "structure_relaxed_by_DFT": {"cell_angstrom": [[5.848, 8.27, 0.0], [-11.695, 8.27, 0.0], [0.0, 0.0, 32.547]], "elements": ["O", "O", "O", "O", "In", "In", "O", "O", "In", "In", "In", "In", "O", "O", "In", "In", "O", "O", "O", "O", "In", "In", "O", "O", "O", "O", "O", "O", "In", "In", "In", "In", "O", "O", "O", "O", "O", "O", "In", "In", "O", "O", "O", "O", "In", "In", "O", "O", "In", "In", "In", "In", "O", "O", "In", "In", "O", "O", "O", "O", "In", "In", "O", "O", "O", "O", "O", "O", "In", "In", "In", "In", "O", "O", "O", "O", "O", "O", "In", "In", "O", "O", "O", "O", "In", "In", "O", "O", "In", "In", "In", "In", "O", "O", "In", "In", "O", "O", "O", "O", "In", "In", "O", "O", "O", "O", "O", "O", "In", "In", "In", "In", "O", "O", "O", "O", "O", "O", "In", "In", "O", "O", "O", "O", "In", "In", "O", "O", "In", "In", "In", "In", "O", "O", "In", "In", "O", "O", "O", "O", "In", "In", "O", "O", "O", "O", "O", "O", "In", "In", "In", "In", "O", "O", "O", "O", "O", "O", "In", "In", "Re", "Re", "Re", "Re", "Re", "Re", "Re", "Re", "Re", "Re", "Re", "Re", "Re", "Re", "Re", "Re", "Re", "Re", "Re", "Re", "Re", "Re", "Re", "Re", "Re", "Re", "Re", "Re", "Re", "Re", "Re", "Re", "Re", "Re", "Re", "Re", "Re", "Re", "Re", "Re", "Re", "Re", "Re", "Re", "Re", "Re", "Re", "Re", "Re", "Re", "Re", "Re", "Re", "Re", "Re", "Re", "Re", "Re", "Re", "Re", "Re", "Re", "Re", "Re", "Re", "Re", "Re", "Re", "Re", "Re", "Re", "Re", "Re", "Re", "Re", "Re", "Re", "Re", "Re", "Re"], "positions_angstrom": [[-5.221, 8.37, 5.5], [3.55, 8.37, 5.5], [-7.953, 10.324, 5.558], [0.818, 10.324, 5.558], [-10.026, 10.097, 5.794], [-1.255, 10.097, 5.794], [-5.594, 14.026, 5.714], [-2.67, 5.756, 5.714], [-7.319, 8.248, 5.914], [1.453, 8.248, 5.914], [-1.456, 4.133, 5.922], [-4.379, 12.403, 5.922], [-0.337, 2.392, 5.707], [-3.261, 10.662, 5.707], [4.131, 6.4, 6.093], [-4.64, 6.4, 6.093], [2.006, 6.178, 6.046], [-6.766, 6.178, 6.046], [-0.716, 8.102, 6.023], [-9.488, 8.102, 6.023], [-4.563, 9.436, 7.237], [-1.639, 1.166, 7.237], [-0.419, 5.175, 7.426], [-3.342, 13.445, 7.426], [1.941, 2.932, 7.524], [-0.983, 11.202, 7.524], [-5.404, 11.446, 7.482], [-2.48, 3.176, 7.482], [-7.52, 11.087, 7.577], [1.252, 11.087, 7.577], [-1.666, 6.943, 7.495], [-4.59, 15.213, 7.495], [-7.813, 13.185, 7.729], [-4.889, 4.915, 7.729], [-6.687, 9.05, 7.808], [2.084, 9.05, 7.808], [5.048, 7.526, 7.733], [-3.724, 7.526, 7.733], [1.675, 5.075, 7.827], [-7.096, 5.075, 7.827], [-9.633, 8.266, 9.02], [-0.861, 8.266, 9.02], [-3.616, 10.112, 9.082], [-0.692, 1.842, 9.082], [-1.258, 3.982, 9.168], [-4.182, 12.252, 9.168], [2.256, 6.555, 9.336], [-6.516, 6.555, 9.336], [1.457, 2.078, 9.428], [-1.467, 10.348, 9.428], [-7.294, 14.472, 9.388], [-4.37, 6.202, 9.388], [-5.154, 14.119, 9.417], [-2.23, 5.849, 9.417], [-7.517, 8.417, 9.639], [1.255, 8.417, 9.639], [-8.092, 10.565, 9.661], [0.68, 10.565, 9.661], [0.834, 4.162, 9.713], [-2.09, 12.432, 9.713], [-1.653, 7.364, 10.9], [-4.577, 15.634, 10.9], [-7.909, 13.163, 11.02], [-4.986, 4.893, 11.02], [-4.985, 11.644, 11.035], [-2.061, 3.374, 11.035], [4.91, 7.481, 11.066], [-3.862, 7.481, 11.066], [-4.188, 9.584, 11.177], [-1.264, 1.314, 11.177], [1.66, 5.449, 11.177], [-7.112, 5.449, 11.177], [-6.275, 9.175, 11.279], [2.497, 9.175, 11.279], [-10.742, 9.514, 11.336], [-1.97, 9.514, 11.336], [0.427, 7.261, 11.34], [-8.344, 7.261, 11.34], [-7.112, 11.231, 11.419], [-4.188, 2.961, 11.419], [0.689, 4.238, 12.65], [-2.213, 12.511, 12.663], [-1.967, 6.222, 12.684], [-4.87, 14.501, 12.689], [-7.104, 14.33, 12.701], [-4.19, 6.065, 12.71], [-8.35, 10.182, 12.93], [0.44, 10.202, 12.937], [-1.463, 4.128, 12.983], [-4.373, 12.401, 12.973], [-7.297, 8.276, 12.966], [1.472, 8.279, 12.959], [2.503, 6.36, 13.026], [-6.275, 6.364, 13.037], [1.264, 2.198, 13.23], [-1.648, 10.474, 13.222], [-3.871, 10.3, 13.226], [-0.94, 2.032, 13.239], [-6.53, 12.291, 13.292], [-3.61, 4.034, 13.354], [1.246, 5.303, 14.483], [-1.641, 13.592, 14.518], [-6.276, 9.293, 14.62], [2.516, 9.292, 14.607], [4.928, 7.047, 14.554], [-3.89, 7.01, 14.594], [0.432, 7.353, 14.636], [-8.313, 7.372, 14.695], [-1.654, 6.98, 14.688], [-4.555, 15.252, 14.706], [-7.52, 11.105, 14.754], [1.275, 11.11, 14.799], [-10.742, 9.091, 14.94], [-1.963, 9.082, 14.883], [-0.871, 4.876, 14.945], [-3.75, 13.169, 14.919], [2.042, 3.387, 14.964], [-0.838, 11.686, 14.968], [-4.177, 9.147, 14.971], [-1.248, 0.904, 14.994], [-6.68, 12.402, 16.205], [-3.793, 4.056, 16.496], [2.281, 5.991, 16.212], [-6.46, 5.99, 16.327], [1.695, 8.103, 16.271], [-7.113, 8.186, 16.332], [-0.788, 2.406, 16.598], [-3.642, 10.654, 16.462], [4.434, 6.176, 16.468], [-4.348, 6.175, 16.572], [-10.257, 10.414, 16.642], [-1.478, 10.441, 16.608], [-8.108, 10.048, 16.633], [0.632, 9.906, 16.522], [-4.559, 12.545, 16.791], [-1.647, 4.327, 16.872], [-2.255, 6.488, 16.718], [-5.122, 14.696, 16.751], [3.824, 8.208, 16.836], [-5.005, 8.224, 16.872], [-7.514, 11.524, 18.096], [-4.494, 2.734, 18.191], [-10.786, 9.123, 18.241], [-2.04, 9.247, 18.262], [0.979, 7.604, 18.243], [-7.94, 7.585, 18.191], [1.916, 3.44, 18.324], [-0.67, 11.72, 18.266], [1.711, 5.535, 18.216], [-7.099, 5.524, 18.287], [-4.239, 9.545, 18.27], [-1.236, 1.168, 18.312], [-0.429, 5.237, 18.341], [-3.262, 13.224, 18.385], [3.957, 5.402, 18.422], [-4.295, 5.828, 18.988], [-5.413, 11.433, 18.432], [-2.363, 3.498, 18.895], [-1.212, 7.266, 18.336], [-9.981, 7.182, 18.397], [5.093, 16.765, 20.719], [2.408, 12.748, 20.396], [-0.587, 11.263, 20.457], [2.949, 18.271, 20.618], [2.444, 15.345, 20.486], [0.122, 14.206, 20.609], [-2.916, 12.979, 20.531], [0.425, 19.917, 20.536], [0.177, 17.113, 20.651], [-2.27, 15.888, 20.548], [-5.25, 14.453, 20.672], [-1.895, 21.778, 20.519], [-2.207, 18.634, 20.633], [-4.831, 17.437, 20.544], [-7.464, 16.275, 20.668], [-4.276, 23.492, 20.604], [-4.426, 20.222, 20.495], [-7.181, 19.286, 20.588], [1.916, 9.561, 20.58], [5.035, 13.7, 20.574], [0.308, 9.817, 22.639], [3.249, 13.947, 22.603], [0.566, 12.613, 22.544], [-2.06, 11.467, 22.611], [3.473, 16.811, 22.671], [0.867, 15.577, 22.648], [-1.761, 14.301, 22.579], [-4.382, 13.034, 22.642], [1.144, 18.501, 22.621], [-1.518, 17.174, 22.674], [-4.092, 15.991, 22.589], [-6.803, 14.691, 22.687], [-1.205, 20.12, 22.6], [-3.865, 18.886, 22.617], [-6.42, 17.644, 22.619], [-9.098, 16.359, 22.685], [-3.544, 21.763, 22.576], [-6.149, 20.524, 22.634], [2.896, 11.026, 22.568], [5.815, 15.148, 22.653], [5.151, 16.674, 24.822], [2.227, 12.539, 24.822], [-0.404, 11.298, 24.822], [2.812, 18.328, 24.822], [2.52, 15.433, 24.822], [-0.112, 14.193, 24.822], [-2.743, 12.952, 24.822], [0.473, 19.982, 24.822], [0.18, 17.087, 24.822], [-2.451, 15.847, 24.822], [-5.082, 14.606, 24.822], [-1.866, 21.636, 24.822], [-2.159, 18.741, 24.822], [-4.79, 17.501, 24.822], [-7.422, 16.26, 24.822], [-4.205, 23.29, 24.822], [-4.498, 20.395, 24.822], [-7.129, 19.155, 24.822], [1.935, 9.644, 24.822], [4.859, 13.78, 24.822], [0.278, 9.782, 27.047], [3.202, 13.917, 27.047], [0.57, 12.677, 27.047], [-2.061, 11.436, 27.047], [3.494, 16.812, 27.047], [0.863, 15.571, 27.047], [-1.769, 14.331, 27.047], [-4.4, 13.09, 27.047], [1.155, 18.466, 27.047], [-1.476, 17.225, 27.047], [-4.108, 15.985, 27.047], [-6.739, 14.744, 27.047], [-1.184, 20.12, 27.047], [-3.816, 18.879, 27.047], [-6.447, 17.639, 27.047], [-9.078, 16.398, 27.047], [-3.523, 21.774, 27.047], [-6.155, 20.533, 27.047], [2.909, 11.023, 27.047], [5.833, 15.158, 27.047]]}, "notes_on_the_results": {"known_limit": "The work to part is the strained film's, while the metal's surface energy is the unstrained one. The contact angle, the cap on the work of adhesion and any interface energy therefore mix the two, and may be biased where the strain changes the film's area by over 5%, as it does in this cell. The size of that bias wasn't calculated. The size of a negative barrier is unsure. Such a value says only that this method finds no barrier, with r²SCAN+rVV10's Fermi level above even HSE06's bulk conduction edge. Electrons can then enter the ceramic and bend its bands over 1 to 3 nm, so the value depends on the depth at which it's read, which here is the middle of a thin slab. On TiO₂ and titanates, and less so on NaTaO₃ and WO₃, a negative value may come more from the line-up than from bending, as it depends on which atoms place the edge. Which atoms place the edge correctly wasn't established.", "warnings": ["The ceramic's top, from which the height is taken, is at its highest O, and 0.48 Å above the bare face's. Of the atoms in its outer 1 Å, 3 of 12 O have risen by 0.13 to 0.50 Å and 2 of 8 In have risen by 0.12 to 0.14 Å. The rest have kept their heights within 0.1 Å."]}, "run_times": ["search of a film's placings with PET-MAD (240 atoms): 260 s on 16 vCPUs (Intel Xeon).", "r²SCAN+rVV10 relaxation of a slab (240 atoms): 747 s on 60 vCPUs (AMD EPYC).", "r²SCAN+rVV10 relaxation of a slab, 4 runs (80 to 160 atoms): 75 to 3,860 s each on 16 vCPUs (AMD EPYC, Intel Xeon).", "r²SCAN+rVV10 levels of a slab (240 atoms): 222 s on 60 vCPUs (AMD EPYC)."]}